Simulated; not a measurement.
{"formula": "Ba3WO6", "space_group": "C2/m", "property": "shifts of the vibrations at Γ with pressure", "method": {"name": "harmonic modes at Γ, from force constants by perturbation theory in r²SCAN, in cells with 2% less and more volume, with the shape and atoms relaxed", "program": "The DFT code, with our own scripts for the modes and their slopes", "known_error": "In our tests on 14 insulators without moments, half of 62 measured slopes, all under 10 cm⁻¹ per GPa, were met within 0.4, and nine in ten within 1.1."}, "notes": ["A Grüneisen parameter is −d ln ν/d ln V, and a slope is that times the frequency over the bulk modulus, both at zero pressure and 0 K.", "In our tests, two codes' Grüneisen parameters differed by up to 0.15 for lines above 170 cm⁻¹, and mostly by up to 0.4 for those from 90 to 150, and none under 90 was compared. For a line near 90 cm⁻¹ that pressure softens fast, they were −5.9 and −4.4.", "Polar modes are taken at their transverse frequencies.", "The cell's angles change too, so the axes' changes needn't add up to the volume's.", "Wavevectors q are in the reciprocal axes of the conventional cell.", "The values leave out spin–orbit coupling.", "The remaining notes are on the crystal's structure and ground state.", "In a wide-gap oxide of Ti, V, Nb, Ta, Mo or W, the gap in r²SCAN is typically 0 to 15% below the measured edge of absorption, by our tests."], "caution": "Some of these results are doubtful; see the notes after them.", "structure": {"cell": {"a": 10.536, "b": 6.11, "c": 6.317, "beta": 123.55}, "sites": [["Ba", "2a", 0, 0, 0], ["Ba", "4i", 0.2435, 0, 0.7283], ["W", "2d", 0, 0.5, 0.5], ["O", "4i", 0.2951, 0, 0.1988], ["O", "8j", 0.0583, 0.2774, 0.3519]], "relaxed_in": "r²SCAN", "starting_structure": "a calculated one from the Alexandria database"}, "values": {"highest_mode_slope_cm-1_per_GPa": 6.3, "highest_mode_gruneisen_parameter": 0.8, "least_gruneisen_parameter_of_modes_from_50_cm-1": -0.1, "modes": [{"frequency_cm-1": 71, "symmetry": "Bg", "allowed_in": "Raman", "gruneisen_parameter": 3.1, "slope_cm-1_per_GPa": 2.2, "kinetic_energy_and_motion": "Ba 69%, O 31%"}, {"frequency_cm-1": 77, "symmetry": "Au", "allowed_in": "infrared", "gruneisen_parameter": 3.3, "slope_cm-1_per_GPa": 2.5, "kinetic_energy_and_motion": "Ba 45%, O 39%, W 16%"}, {"frequency_cm-1": 99, "symmetry": "Ag", "allowed_in": "Raman", "gruneisen_parameter": 1.9, "slope_cm-1_per_GPa": 1.9, "kinetic_energy_and_motion": "Ba 100%"}, {"frequency_cm-1": 100, "symmetry": "Bg", "allowed_in": "Raman", "gruneisen_parameter": 1.6, "slope_cm-1_per_GPa": 1.6, "kinetic_energy_and_motion": "O 97%; turns WO₆ groups"}, {"frequency_cm-1": 107, "symmetry": "Bu", "allowed_in": "infrared", "gruneisen_parameter": 1.7, "slope_cm-1_per_GPa": 1.9, "kinetic_energy_and_motion": "Ba 91%"}, {"frequency_cm-1": 112, "symmetry": "Bu", "allowed_in": "infrared", "gruneisen_parameter": 2.8, "slope_cm-1_per_GPa": 3.2, "kinetic_energy_and_motion": "Ba 44%, O 34%, W 22%"}, {"frequency_cm-1": 114, "symmetry": "Ag", "allowed_in": "Raman", "gruneisen_parameter": 2.2, "slope_cm-1_per_GPa": 2.5, "kinetic_energy_and_motion": "Ba 100%"}, {"frequency_cm-1": 114, "symmetry": "Au", "allowed_in": "infrared", "gruneisen_parameter": -0.1, "slope_cm-1_per_GPa": -0.1, "kinetic_energy_and_motion": "Ba 80%, O 18%"}, {"frequency_cm-1": 119, "symmetry": "Bu", "allowed_in": "infrared", "gruneisen_parameter": 1.9, "slope_cm-1_per_GPa": 2.3, "kinetic_energy_and_motion": "Ba 82%"}, {"frequency_cm-1": 142, "symmetry": "Bg", "allowed_in": "Raman", "gruneisen_parameter": 1.1, "slope_cm-1_per_GPa": 1.6, "kinetic_energy_and_motion": "O 72%, Ba 28%; turns WO₆ groups"}, {"frequency_cm-1": 147, "symmetry": "Bu", "allowed_in": "infrared", "gruneisen_parameter": 2.6, "slope_cm-1_per_GPa": 3.8, "kinetic_energy_and_motion": "Ba 55%, W 26%, O 18%"}, {"frequency_cm-1": 175, "symmetry": "Au", "allowed_in": "infrared", "gruneisen_parameter": 0.52, "slope_cm-1_per_GPa": 0.9, "kinetic_energy_and_motion": "O 82%; bends WO₆ groups"}, {"frequency_cm-1": 217, "symmetry": "Ag", "allowed_in": "Raman", "gruneisen_parameter": 2.22, "slope_cm-1_per_GPa": 4.8, "kinetic_energy_and_motion": "O 100%; turns WO₆ groups"}, {"frequency_cm-1": 227, "symmetry": "Au", "allowed_in": "infrared", "gruneisen_parameter": 0.81, "slope_cm-1_per_GPa": 1.8, "kinetic_energy_and_motion": "O 95%; bends WO₆ groups"}, {"frequency_cm-1": 262, "symmetry": "Bu", "allowed_in": "infrared", "gruneisen_parameter": 1.04, "slope_cm-1_per_GPa": 2.7, "kinetic_energy_and_motion": "O 84%; bends WO₆ groups"}, {"frequency_cm-1": 274, "symmetry": "Au", "allowed_in": "infrared", "gruneisen_parameter": 0.28, "slope_cm-1_per_GPa": 0.8, "kinetic_energy_and_motion": "O 54%, W 44%; bends WO₆ groups"}, {"frequency_cm-1": 293, "symmetry": "Bu", "allowed_in": "infrared", "gruneisen_parameter": 1.07, "slope_cm-1_per_GPa": 3.1, "kinetic_energy_and_motion": "O 66%, W 31%; bends WO₆ groups"}, {"frequency_cm-1": 308, "symmetry": "Bu", "allowed_in": "infrared", "gruneisen_parameter": 0.62, "slope_cm-1_per_GPa": 1.9, "kinetic_energy_and_motion": "O 70%, W 28%; bends WO₆ groups"}, {"frequency_cm-1": 399, "symmetry": "Bg", "allowed_in": "Raman", "gruneisen_parameter": 0.33, "slope_cm-1_per_GPa": 1.3, "kinetic_energy_and_motion": "O 100%; bends WO₆ groups"}, {"frequency_cm-1": 402, "symmetry": "Ag", "allowed_in": "Raman", "gruneisen_parameter": 0.41, "slope_cm-1_per_GPa": 1.7, "kinetic_energy_and_motion": "O 100%; bends WO₆ groups"}, {"frequency_cm-1": 421, "symmetry": "Ag", "allowed_in": "Raman", "gruneisen_parameter": 0.65, "slope_cm-1_per_GPa": 2.7, "kinetic_energy_and_motion": "O 100%; bends WO₆ groups"}, {"frequency_cm-1": 493, "symmetry": "Bu", "allowed_in": "infrared", "gruneisen_parameter": 1.28, "slope_cm-1_per_GPa": 6.3, "kinetic_energy_and_motion": "O 98%; stretches W–O antisymmetrically"}, {"frequency_cm-1": 504, "symmetry": "Au", "allowed_in": "infrared", "gruneisen_parameter": 1.28, "slope_cm-1_per_GPa": 6.5, "kinetic_energy_and_motion": "O 97%; stretches W–O antisymmetrically"}, {"frequency_cm-1": 523, "symmetry": "Bu", "allowed_in": "infrared", "gruneisen_parameter": 1.29, "slope_cm-1_per_GPa": 6.8, "kinetic_energy_and_motion": "O 97%; stretches W–O antisymmetrically"}, {"frequency_cm-1": 550, "symmetry": "Ag", "allowed_in": "Raman", "gruneisen_parameter": 1.35, "slope_cm-1_per_GPa": 7.5, "kinetic_energy_and_motion": "O 100%; stretches W–O antisymmetrically"}, {"frequency_cm-1": 559, "symmetry": "Bg", "allowed_in": "Raman", "gruneisen_parameter": 1.39, "slope_cm-1_per_GPa": 7.8, "kinetic_energy_and_motion": "O 100%; stretches W–O antisymmetrically"}, {"frequency_cm-1": 792, "symmetry": "Ag", "allowed_in": "Raman", "gruneisen_parameter": 0.8, "slope_cm-1_per_GPa": 6.3, "kinetic_energy_and_motion": "O 100%; stretches W–O symmetrically"}], "bulk_modulus_GPa": 100, "percent_change_of_axes_for_1_percent_of_volume": {"a": 0.33, "b": 0.4, "c": 0.21}}, "ground_state": {"method": "r²SCAN", "program": "dft", "energy_above_hull_meV_per_atom": 30, "magnetic_order": "none"}, "notes_on_the_results": {"notes": ["Its harmonic spectrum, by frozen waves, has a mode of 41i cm⁻¹ at q = (0, 0, 1/2), so the crystal may distort at 0 K, and all of this is for the undistorted structure.", "The remaining notes are on the crystal's structure and ground state.", "The crystal lies 30 meV per atom above another structure of this formula, one built by analogy with a form of Sr₃WO₆, in space group P1."]}, "run_times": {"this_property": ["r²SCAN relaxation in a fixed cell, 9 runs (10 atoms, 6×6×6 k-mesh): from 5 s (1 step) to 14 s (5 steps) on 16 vCPUs (AMD EPYC), summing to 75 s.", "r²SCAN DFPT Γ-point phonons with their ground state, 3 runs (10 atoms, 48 k-points): 14 to 16 s each on 16 vCPUs (AMD EPYC), summing to 44 s.", "Together these used 32 vCPU-minutes."]}}